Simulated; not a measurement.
{"formula": "PuClF", "space_group": "P-6m2", "property": "refractive index and optical absorption", "method": {"name": "r²SCAN by independent particles, moved to HSE06's gap, without excitons, local fields, phonons or spin–orbit coupling", "program": "dft", "known_error": "We have no test on magnets, and in our tests on 54 other crystals with direct gaps over 1.2 eV, it missed the refractive index measured below the gap by 3% on average."}, "notes": ["In a magnet one shift for all transitions is crude, and those within an ion's own shell, which colour many such crystals, are missing. Its magnetic order, with its orbitals, has less symmetry than the given structure, and so adds to any difference between polarisations. Domains, or warmth, would average that part out. With Pu, spin–orbit coupling could lower the edge by anything from almost nothing to about 1.2 eV, and no value from this spectrum is corrected for that. If p, d or f levels of Pu form a band edge, spin–orbit coupling mixes them, which can brighten a weak or forbidden transition, though not one that parity forbids, and can shrink the spread between polarisations. r²SCAN misplaces the f levels of Pu, so the transitions from or to them are unreliable.", "Spin–orbit coupling, which is left out, splits a partly filled f shell, and may change the gap and this spectrum markedly.", "The onsets share the error of HSE06's gap. We have no test on such magnets, and in our tests on four magnetic dioxides of actinides HSE06 missed the measured gap by 0.3 eV on average.", "The remaining notes are on the crystal's structure and ground state.", "A partly filled 5f shell has several states in r²SCAN, and a calculation can end in one that is up to 0.1 eV per atom above the lowest, with another gap and another ranking of the magnetic orders.", "r²SCAN puts the filled 5f levels of plutonium too high and the empty ones too low, so the real gap may be much wider than r²SCAN's, as it was by 1.5 to 2 eV in our tests of three dioxides.", "The ground state's two gaps alone don't show whether spin–orbit coupling has inverted the bands.", "With spin–orbit coupling a gap in r²SCAN is usually too narrow, unless the bands are inverted, so it needn't be nearer the real one than the gap without.", "r²SCAN can choose the wrong magnetic order, or give one to a crystal that really has none."], "caution": "Some of these results are doubtful; see the notes after them.", "structure": {"cell": {"a": 4.251, "c": 3.654}, "sites": [["Pu", "1a", 0, 0, 0], ["Cl", "1d", "1/3", "2/3", 0.5], ["F", "1e", "2/3", "1/3", 0]], "relaxed_in": "r²SCAN", "starting_structure": "a calculated one from the Alexandria database"}, "values": {"refractive_index_at_long_wavelengths": 2.68, "electronic_permittivity": 7.74, "refractive_index_at_589_nm": 2.77, "refractive_index_at_589_nm_by_polarisation": {"across c": 2.29, "along c": 3.74}, "birefringence_at_long_wavelengths": 1.585, "birefringence_at_589_nm": 1.47, "abbe_number": null, "onset_of_direct_absorption_at_1_per_μm_eV": 1.17, "onset_above_band_gap_eV": 0.13, "onset_of_direct_absorption_at_10_per_μm_eV": 1.24, "direct_absorption_at_589_nm_per_μm": 23, "efficiency_of_an_ideal_solar_cell_0.5_μm_thick_by_direct_absorption_percent": 29.4}, "ground_state": {"method": "r²SCAN", "program": "dft", "energy_above_hull_meV_per_atom": 26, "magnetic_order": "antiferromagnetic"}, "notes_on_the_results": {"notes": ["Every transition is moved up by 0.31 eV, which makes the least direct gap 1.05 eV, as in HSE06. That is also its band gap.", "The transition across r²SCAN's least direct gap is forbidden or nearly so: its Kane energy 2|p|²/m is under 0.01 eV. No transition at that point up to 3.0 eV higher has a mean Kane energy of 1 eV.", "Some polarisation reaches 1 per μm at 1.15 eV, and at 1.25 eV all of them do, a spread of 0.10 eV. By axis, it is first reached at 1.22 eV across c and 1.15 eV along c.", "Up to 8 eV, the mean ε₂, smoothed by 0.1 eV, has peaks of 9.8 at 1.3 eV, 6.0 at 2.1 eV, 4.5 at 2.9 eV and 1.3 at 7.3 eV.", "Light of 589 nm lies above the direct gap, so the index there is the real part of a complex one, which we haven't tested and which can change fast with the wavelength. The mean index doesn't rise from 656 nm to 486, where it is 2.48 and 2.09, so it has no Abbe number.", "The mean indices, the absorption, its onsets and the efficiency are from n and k averaged over the three principal polarisations, whose permittivities are the eigenvalues of the complex tensor. The electronic permittivity is the mean of those eigenvalues in the static limit, and so needn't be the mean index squared. At 589 nm the three polarisations have indices of 2.27, 2.32 and 3.74, and coefficients 4πk/λ of 5.1, 3.0 and 62 per μm. The calculated state has less symmetry than the space group, so the principal polarisations aren't those that the space group singles out, and this spectrum is that of one domain. A figure across c is from ε averaged over that plane. The onsets that are given for single polarisations are for linear ones, which needn't be these. Where the polarisations differ much, a real film or powder can be far from their mean, depending on its grains' size and orientation.", "Sunlight (AM1.5G) offers 45.8 mA/cm² above the band gap of 1.05 eV, of which a film 500 nm thick on a mirror, with no reflection at its front, absorbs 42.4. With only the radiative loss of a perfect absorber with that gap, a film's efficiency would be 29.4%.", "The order of its spins splits polarisations that the given structure makes alike, so the spread of the onsets is unsure, and the birefringence may owe something to that order.", "The remaining notes are on the crystal's structure and ground state.", "The ground state's moments on plutonium are the spins alone, without the orbital moments that spin–orbit coupling brings. The real moments on plutonium, and their order, may be quite different, or they may vanish."]}, "run_times": {"this_property": ["HSE06 single point with band energies, 2 runs (12 atoms, 32 k-points, bands at 1 k-point, spin-polarised): 5.5 to 14 min each on 16 vCPUs (Intel Xeon).", "PBEsol+U single point, 3 runs (12 atoms, 12 k-points, spin-polarised): 26 s to 2.2 min each on 4 vCPUs (Intel Xeon), summing to 3.8 min.", "PBEsol+U search for the lowest filling of the orbitals (12 atoms, 12 k-points, spin-polarised, light settings): 3.6 min on 4 vCPUs (Intel Xeon).", "r²SCAN single point with independent-particle optics, 2 runs (12 atoms, 360 k-points, spin-polarised): 2.6 min (1 k-point for the optics, 66 empty bands) and 31 min (93 empty bands, k·p interpolation between the k-points) on 16 vCPUs (Intel Xeon).", "Together these used 15 vCPU-hours."]}}